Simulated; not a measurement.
{"formula": "PtAg4Au", "space_group": "C2/m", "property": "Bader charges", "method": {"name": "r²SCAN, with Bader's analysis of the density", "program": "our DFT code", "known_error": "In our tests on over 100 crystals, our DFT code's and VASP's mean charges of an element differed by 0.01 e in the median, and by about 0.3 e at most, in perchlorates, where our DFT code's match a calculation with all the electrons."}, "notes": ["A Bader charge is not an oxidation state: in a salt it's usually smaller, and in an alloy it also counts how the atoms share the space.", "Our own script averages the atoms' charges, and gives any maximum of the density on a bond between two like atoms of a non-metal or metalloid to those atoms.", "Electrons between the atoms, as in an electride, count as an atom's unless the density has a maximum there.", "The values leave out spin–orbit coupling."], "structure": {"cell": {"a": 9.009, "b": 4.145, "c": 5.694, "beta": 107.66}, "sites": [["Pt", "2a", 0, 0, 0], ["Ag", "4i", 0.3326, 0, 0.1641], ["Ag", "4i", 0.3359, 0, 0.6705], ["Au", "2c", 0, 0, 0.5]], "relaxed_in": "r²SCAN", "starting_structure": "a calculated one from the Alexandria database"}, "values": {"mean_charges_e": {"Pt": -0.42, "Ag": 0.17, "Au": -0.27}, "mean_basin_volumes_Å3": {"Pt": 19.2, "Ag": 15.8, "Au": 19.0}}, "ground_state": {"method": "r²SCAN", "program": "our DFT code", "energy_above_hull_meV_per_atom": 17, "magnetic_order": "none"}, "run_times": {"this_property": ["Our DFT code, r²SCAN single point with Bader charges (6 atoms, 972 k-points): 44 s on 4 vCPUs (AMD EPYC)."]}}